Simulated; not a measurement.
{"formula": "NiPtCuIn", "space_group": "F-43m", "property": "relaxed structure and formation energy", "method": {"name": "r²SCAN", "program": "our DFT code", "known_error": "On alloys and other crystals with few anions or none in our tests, it missed measured formation enthalpies by 0.05 eV per atom and volumes by 1.5% on average. Its competing phases and elements may have used any of our builds. Put on one zero, their energies agreed within 0.13 meV per atom in nine of ten, but about one magnetic run in fifty ended in another state."}, "notes": ["A learned potential took the relaxation's first steps, and DFT finished it. No distortion of lower symmetry was looked for, except any that an order of spins or orbitals brings, so the crystal may be unstable against one.", "The values with spin–orbit coupling rest on a further run, with no atom moved. All the others leave it out. In our tests on six compounds, our DFT code and VASP differed by 0.01 eV per atom on average in the coupling's effect on the formation energy.", "The hull is built from a list of measured and predicted phases of these elements, in the same method. Most of those were relaxed by a learned potential and then loosely by DFT, which in a few left the potential's cell as it was.", "In our tests the cohesive energies of 22 transition metals missed by 0.4 eV per atom on average, and a compound carries its elements' errors in proportion.", "The states at the Fermi level are averaged over about 0.1 eV.", "Our list of phases has no other structure of this formula, so none was compared."], "structure": {"cell": {"a": 6.096}, "sites": [["Ni", "4a", 0, 0, 0], ["Pt", "4c", 0.25, 0.25, 0.25], ["Cu", "4b", 0.5, 0.5, 0.5], ["In", "4d", 0.75, 0.75, 0.75]], "relaxed_in": "r²SCAN", "before_relaxation": {"source": "a calculated one from the Open Quantum Materials Database", "space_group": "F-43m", "cell": {"a": 6.158}, "sites": [["Ni", "4a", 0, 0, 0], ["Pt", "4c", 0.25, 0.25, 0.25], ["Cu", "4b", 0.5, 0.5, 0.5], ["In", "4d", 0.75, 0.75, 0.75]]}}, "values": {"formation_energy_eV_per_atom": -0.195, "energy_above_hull_meV_per_atom": 119, "cohesive_energy_eV_per_atom": 4.35, "band_gap_eV": 0.0, "states_at_fermi_level_per_eV_per_atom": 0.45, "unenhanced_sommerfeld_coefficient_mJ_per_K2_per_mol_of_atoms": 1.05, "density_g_per_cm3": 12.67, "volume_Å3_per_atom": 14.16, "magnetic_order": "none", "formation_energy_with_spin_orbit_eV_per_atom": -0.183, "band_gap_with_spin_orbit_eV": 0.0, "states_at_fermi_level_with_spin_orbit_per_eV_per_atom": 0.47, "dimensions_of_bonding": 3, "is_polar": false, "nearest_neighbours_Å": {"Ni–In": 2.64, "Pt–Cu": 2.64}, "neighbours": {"Ni": "4 In at 2.64 Å, 4 Pt at 2.64 Å and 6 Cu at 3.05 Å", "Pt": "4 Cu at 2.64 Å, 4 Ni at 2.64 Å and 6 In at 3.05 Å", "Cu": "4 Pt at 2.64 Å, 4 In at 2.64 Å and 6 Ni at 3.05 Å", "In": "4 Ni at 2.64 Å, 4 Cu at 2.64 Å and 6 Pt at 3.05 Å"}, "lowest_mixture_of_other_formulas": [{"formula": "PtIn", "space_group": "P6_3/mmc", "share_of_atoms": 0.357, "formation_energy_eV_per_atom": -0.626, "structure_is_from": "OQMD"}, {"formula": "PtCu7", "space_group": "Fm-3m", "share_of_atoms": 0.286, "formation_energy_eV_per_atom": -0.088, "structure_is_from": "Alexandria"}, {"formula": "Ni", "share_of_atoms": 0.25}, {"formula": "PtIn2", "space_group": "Fm-3m", "share_of_atoms": 0.107, "formation_energy_eV_per_atom": -0.608, "structure_is_from": "the Materials Project"}], "energy_above_that_mixture_meV_per_atom": 119}, "notes_on_the_results": {"notes": ["The formation energy is relative to ferromagnetic fcc Ni, fcc Pt, fcc Cu and tetragonal In.", "No lower state came from starting with parallel or opposed spins."]}, "run_times": {"relaxation_and_ground_state": ["The learned potential PET-OMat, first guess at the structure, which DFT may not use (4 atoms): 8 s on 4 vCPUs (AMD EPYC).", "Our DFT code, r²SCAN single point, 7 runs: from 3 s (4 atoms, 8×8×8 k-mesh, light settings) to 11 s (8 atoms, 256 k-points, spin-polarised, light settings) on 4 vCPUs, summing to 44 s.", "Our DFT code, r²SCAN relaxation, 2 runs (4 atoms): 5 s (9×9×9 k-mesh, 5 steps) and 12 s (16×16×16 k-mesh, 4 steps) on 4 vCPUs (AMD EPYC).", "Our DFT code, r²SCAN single point with band energies (4 atoms, 9×9×9 k-mesh, bands at 132 k-points): 12 s on 4 vCPUs (Intel Xeon).", "Our DFT code, r²SCAN single point with density of states (4 atoms, 13×13×13 k-mesh): 12 s on 4 vCPUs (Intel Xeon).", "Our DFT code, r²SCAN+SOC single point with density of states (4 atoms, 13×13×13 k-mesh): 6 s on 16 vCPUs (AMD EPYC).", "Together these used 7.8 vCPU-minutes."]}}